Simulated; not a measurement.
{"formula": "Hg(NO3)(OH)", "space_group": "P2_1/c", "property": "point defect", "of": {"defect": "Hg vacancy"}, "method": {"name": "r²SCAN+rVV10 supercell at one k-point, searched from several starting structures in PBEsol, corrected for its size, and set against HSE06's band edges", "program": "VASP 6.6.1, with our DFT code for the band edges and the permittivity, and pydefect 0.10.1 for the correction"}, "notes": ["Charges from +4 to −2 were calculated, in a supercell of 84 atoms whose images lie 9.7 Å apart. There, at one mean-value k-point, away from Γ, VASP relaxed 16 defect structures with PBEsol, and then, with r²SCAN+rVV10, the best at each charge that the defect held. A relaxation stops, often at its first step in the second functional, once it is predicted to gain under 4 meV more in the first or 8 meV in the second, and that gain is counted. One that runs out of steps may have up to 50 meV left. The size correction (after Kumagai and Oba) uses a static permittivity of 6.5 to 9.4 by axis.", "Only the nearest neighbours are listed, so longer bonds may be left out.", "The remaining notes are on the crystal's structure and ground state.", "The gap in r²SCAN+rVV10 is typically 20 to 30% too narrow, by our tests."], "caution": "Some of these results are doubtful; see the notes after them.", "structure": {"cell": {"a": 6.517, "b": 7.163, "c": 7.621, "beta": 114.42}, "sites": [["Hg", "4e", 0.004, 0.1311, 0.2725], ["N", "4e", 0.4135, 0.159, 0.0811], ["H", "4e", 0.2754, 0.6358, 0.9502], ["O", "4e", 0.1095, 0.6305, 0.9024], ["O", "4e", 0.213, 0.1049, 0.0384], ["O", "4e", 0.4266, 0.5722, 0.2977], ["O", "4e", 0.4434, 0.2005, 0.4961]], "relaxed_in": "r²SCAN+rVV10", "starting_structure": "a calculated one from the Materials Project"}, "values": {"stable_charges": null, "transition_levels": null, "formation_energy_with_fermi_level_at_valence_band_top_eV": null, "formation_energy_with_fermi_level_in_mid_gap_eV": null}, "ground_state": {"method": "r²SCAN+rVV10", "program": "our DFT code", "energy_above_hull_meV_per_atom": 0, "magnetic_order": "none"}, "notes_on_the_results": {"notes": ["The band edges are HSE06's, by our DFT code, 3.8 eV apart. Aligned by the mean electrostatic potential, HSE06's valence-band top lies 0.87 eV below r²SCAN+rVV10's, and its conduction-band bottom 0.54 eV above r²SCAN+rVV10's, whose gap is 2.37 eV with the supercell's settings. These values leave out spin–orbit coupling, which narrows the ground state's gap by 0.03 eV. Unless it is said below, a deep level stays put while those edges move, so its depth changes by that edge's shift.", "The defect's levels aren't settled, since at a charge of +4 the whole cell rearranged.", "The study goes on without counting those runs of the defect, so none of the numbers below is settled. That leaves no calculated state at a charge of +4, though one there may be stable. It may lie far lower, so any formation energy below may be far too high, and any charge beyond those that were calculated is a guess. The perfect crystal itself may gain by the distortion that one of the defect's states sets off. As the Fermi level rises through the gap, the defect's charge goes from +1 to −1, then −2. (+1/−1) isn't settled: it comes out 1.10 eV above the valence-band top and 2.68 eV below the conduction-band bottom, but would move towards the trapped hole's level by as much as that one is too deep, divided by its change of charge. The crossing (+1/−2) doesn't depend on that, and lies 1.45 eV above the valence-band top. (−1/−2) lies 2.14 eV above the valence-band top and 1.64 eV below the conduction-band bottom: its hole traps itself on and around one O (one with 1 N neighbour). That comes from the closed shell's own orbital, counted from the band edge, which avoids the self-interaction that spreads such a carrier. This level moves with that edge, so HSE06's shift is no part of its depth.", "At a charge of −2, its 2 nearest O (at first 2.10 Å away) move by under 0.05 Å on average, and its nearest H (at first 2.54 Å away) moves about 0.15 Å inwards. At a charge of +1, with one unpaired electron and 85% of the atoms' spin on two O, one H atom nearby moves 2.4 Å, and then has 1 O at 1.01 Å, and two O have formed a bond of 1.25 Å. At a charge of −1 the defect has the trapped hole. 37% of its orbital is on one O, with 60% in all on two more O nearby. The first O's bond to N, of 1.26 Å, shortens by 0.02 Å.", "Formation energy, not settled: 2.32 eV with the Fermi level in mid-gap (2.01 eV at the valence-band top and −1.22 eV at the conduction-band bottom), with a chemical potential, counted from the element at 0 K, of −0.74 eV for Hg, in equilibrium with N₂ gas at 1000 K and 1 bar, solid H₂O from the Materials Project and solid HgO from the Materials Project. By these energies the crystal can't form from H₂, N₂ and O₂ at 1000 K and 1 bar (−0.71 eV for H, −1.03 eV for N and −1.10 eV for O), so the growth that needs the least of those gases is taken, whether or not it is the best. Where the energy is below zero, the defect would form until it had moved the Fermi level.", "At a charge of −1 the defect can capture an electron from the conduction-band bottom, which frees 1.64 eV. Its luminescence isn't settled, since its levels aren't, so these numbers are only for information. The atoms then move, by 7.2 amu^½ Å in mass-weighted distance, and give 0.94 eV to phonons, so the emission peaks at 0.71 eV. Of that relaxation, 0.32 eV is the correction for the cell's size, mostly for the ions' polarisation beyond it. The motion and its forces are only those within the cell. By the forces that set off that motion, the phonons' mean energy is 82 meV, and so the Huang–Rhys factor is 11. That makes the band 0.65 eV wide at half its height in the cold, and 0.68 eV at 300 K. The two states' parabolas cross 0.13 eV up, which is the classical barrier to capture without light. Any error in HSE06's gap passes into these energies.", "At a charge of +4 at least one starting structure didn't settle, or rearranged the whole cell, and is left out. At a charge of 0 or above, the vacancy's holes can bond the anions around it in many ways. So further starting structures brought those anions together, or moved one towards the empty site. The most promising new structures, if any, were also relaxed in r²SCAN+rVV10, and count where it finds them clearly lower. A still lower one isn't ruled out."], "on_the_method": {"known_error": "This sort of defect wasn't checked systematically, but donors' levels deeper than 0.1 eV were 0.4 eV from measured ones on average, and anion vacancies' 0.6 eV; formation energies were 0.5 eV off for Schottky and Frenkel pairs, nearly all in halides, and a like calculation of neutral oxygen vacancies was 0.8 eV off."}}, "run_times": {"this_property": ["Our DFT code, r²SCAN single point (28 atoms, 36 k-points): 7 s on 4 vCPUs (AMD EPYC 9R45).", "Our DFT code, r²SCAN single point (28 atoms, 120 k-points): 10 s on 16 vCPUs (AMD EPYC).", "Our DFT code, r²SCAN single point with band energies, 2 runs (28 atoms, 36 k-points): 8 s (bands at 16 k-points) and 14 s (bands at 92 k-points) on 16 vCPUs (AMD EPYC).", "Our DFT code, HSE06 single point with band energies (28 atoms, 36 k-points, bands at 1 k-point): 3.2 min on 16 vCPUs (Intel Xeon).", "Our DFT code, r²SCAN single point with band energies (28 atoms, 60 k-points, bands at 4 k-points): 12 s on 16 vCPUs (Intel Xeon).", "Our DFT code, r²SCAN DFPT Γ-point phonons, permittivity and Born charges with their ground state (28 atoms, 48 k-points, further k-points of its own for the field's response): 1.9 min on 16 vCPUs (Intel Xeon).", "pydefect, finite-size charge corrections, 24 runs: 2 to 8 s each on 4 vCPUs, summing to 73 s.", "Its runs, timed or not, include those on the perfect crystal, and any on an element, but not those behind its hull of competing phases."]}}